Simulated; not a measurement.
{"formula": "La2IrGa", "space_group": "P2_1/m", "property": "plasma frequency and Fermi velocity", "method": {"name": "r²SCAN", "program": "The DFT code and BoltzTraP2 26.3.1", "known_error": "In our tests on 28 metals, its plasma frequencies missed the measured ones by 13% in the median and were mostly too high, most of all in the magnets Fe and FeSn, at 1.7 and 2.6 times the measured."}, "notes": ["BoltzTraP2 interpolated the bands from 720 irreducible k-points. The sums over the Fermi surface are at 300 K, without spin–orbit coupling. The plasma frequency is Drude's, unscreened. All electrons are taken to have one mean free path λ, which isn't calculated. Correlations that make electrons heavier are left out."], "values": {"plasma_frequency_eV": 3.2, "rms_fermi_velocity_1e5_m_per_s": 3.56, "resistivity_times_mean_free_path_1e-16_ohm_m2": 18.4, "lowest_plasma_frequency_eV": 2.72, "highest_plasma_frequency_eV": 3.9, "resistivity_times_mean_free_path_along_best_axis_1e-16_ohm_m2": 13.5, "resistivity_times_mean_free_path_along_worst_axis_1e-16_ohm_m2": 23.7}, "structure": {"cell": {"a": 6.294, "b": 4.014, "c": 8.894, "beta": 110.5}, "sites": [["La", "2e", 0.1879, 0.25, 0.4063], ["La", "2e", 0.7264, 0.25, 0.9518], ["Ir", "2e", 0.1137, 0.25, 0.7913], ["Ga", "2e", 0.6548, 0.25, 0.2867]], "relaxed_in": "r²SCAN", "starting_structure": "a calculated one from the Alexandria database"}, "ground_state": {"method": "r²SCAN", "program": "dft", "energy_above_hull_meV_per_atom": 38, "magnetic_order": "none"}, "notes_on_the_results": {"notes": ["The plasma frequency is 3.90 eV along b, 2.84 at 16° from the normal to the bc plane and 2.72 at 16° from c, with a root mean square of 3.20. On their own k-mesh, these sums have 0.81 states per eV and atom at the Fermi level.", "The resistivity times λ is 13.5 × 10⁻¹⁶ Ω m² along b, 21.4 at 11° from [101] and 23.7 at 9° from [10−1], with a harmonic mean of 18.4."]}, "run_times": {"this_property": ["r²SCAN single point with band energies, 5 runs (8 atoms, 240 k-points): from 13 s (bands at 276 k-points) to 23 s (bands at 320 k-points) on 16 vCPUs (AMD EPYC), summing to 94 s.", "BoltzTraP2, band interpolation and Boltzmann transport, 3 runs (8 atoms): from 4 s (6 bands, 104 irreducible k-points) to 5 s (7 bands, 276 irreducible k-points) on 4 vCPUs (AMD EPYC), summing to 13 s.", "Together these used 26 vCPU-minutes."]}}